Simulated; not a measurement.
{"formula": "KTbSnCl6", "space_group": "P-31c", "property": "refractive index and optical absorption", "method": {"name": "r²SCAN+rVV10 by independent particles, moved to HSE06's gap, without excitons, local fields, phonons or spin–orbit coupling", "program": "our DFT code", "known_error": "We have no test with 4f electrons held in the core, and in our tests on 54 other crystals with direct gaps over 1.2 eV, it missed the refractive index measured below the gap by 3% on average."}, "notes": ["The 4f electrons of Tb are held in the core, so every transition from or to them is missing, and the real crystal can absorb light below these onsets.", "The onsets rest on HSE06's gap, which is too narrow in such halides, and leave out excitons, which lower a real edge and so take back part of that error. In our tests on five, that gap lay from 1.5 eV under the measured edge of absorption to 0.3 above it.", "Coordinates of k are in the reciprocal axes of the conventional cell.", "The remaining notes are on the crystal's structure and ground state.", "Tb is calculated as trivalent, with its 4f electrons held in the core, so their moment and levels are left out. Its PAW file is pslibrary's, regenerated with an added f projector that was set by agreement with VASP.", "The gap in r²SCAN+rVV10 is usually too narrow, but the 4f levels that are left out, above all Pr's and Tb's, can really lie inside a wide gap, and make the real one narrower still.", "The ground state's values with spin–orbit coupling are our DFT code's without it, plus the changes that VASP finds in r²SCAN, since our DFT code can't add it with our PAW files that hold 4f electrons in the core."], "caution": "Some of these results are doubtful; see the notes after them.", "values": {"refractive_index_at_long_wavelengths": 1.81, "electronic_permittivity": 3.27, "refractive_index_at_589_nm": 1.86, "refractive_index_at_589_nm_by_polarisation": {"across c": 1.88, "along c": 1.81}, "birefringence_at_long_wavelengths": 0.063, "birefringence_at_589_nm": 0.073, "abbe_number": 23, "onset_of_direct_absorption_at_1_per_μm_eV": 4.98, "onset_above_band_gap_eV": 0.13, "onset_of_direct_absorption_at_10_per_μm_eV": 4.98, "direct_absorption_at_589_nm_per_μm": 0, "efficiency_of_an_ideal_solar_cell_0.5_μm_thick_by_direct_absorption_percent": 0.0}, "structure": {"cell": {"a": 7.189, "c": 12.623}, "sites": [["K", "2b", 0, 0, 0], ["Tb", "2c", "1/3", "2/3", 0.25], ["Sn", "2d", "2/3", "1/3", 0.25], ["Cl", "12i", 0.0191, 0.3736, 0.131]], "relaxed_in": "r²SCAN+rVV10", "starting_structure": "a calculated one from the Alexandria database"}, "ground_state": {"method": "r²SCAN+rVV10", "program": "our DFT code", "energy_above_hull_meV_per_atom": 49, "magnetic_order_without_4f_moments": "none"}, "notes_on_the_results": {"notes": ["Every transition is moved up by 0.62 eV, which makes the least direct gap 4.98 eV, as in HSE06. The band gap in HSE06 is 4.85 eV, and without phonons nothing is absorbed between the two.", "The transition across r²SCAN+rVV10's least direct gap, at a point near k = (0.24, −0.05, 0.02), is weak: its Kane energy 2|p|²/m is 0.01 eV, as a mean over polarisations (0.01 across c and 0.00 along c). The first transition at that point whose mean Kane energy is 1 eV or more lies 0.03 eV higher. But absorption is strong just above that gap, so the transition across the least direct gap doesn't describe the edge.", "Up to 12 eV, the mean ε₂, smoothed by 0.1 eV, has peaks of 8.7 at 5.2 eV, 6.5 at 7.4 eV and 3.9 at 9.4 eV.", "Spin–orbit coupling, which is left out, narrows the least direct gap by an estimated 0.17 eV, and may move the onsets by as much."]}, "run_times": {"this_property": ["Our DFT code, HSE06 single point with band energies (18 atoms, 12 k-points, bands at 6 k-points): 3.5 min on 16 vCPUs (Intel Xeon).", "Our DFT code, r²SCAN+rVV10 single point with independent-particle optics (18 atoms, 48 k-points, 184 bands, k·p interpolation between the k-points): 2.2 min on 4 vCPUs (Intel Xeon).", "Our DFT code, r²SCAN+rVV10 single point with independent-particle optics (18 atoms, 48 k-points, 1 k-point for the optics, 57 empty bands): 74 s on 4 vCPUs (Intel Xeon).", "Together these used 70 vCPU-minutes."]}}